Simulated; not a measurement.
{"formula": "UPu5P6", "space_group": "C2/m", "property": "electric field gradients and quadrupole couplings", "method": {"name": "r²SCAN", "program": "dft", "known_error": "In our tests on 74 crystals, none a known magnet or with a U, 83 quadrupole couplings lay typically 10% from the measured ones, but small ones can be far off, and in four salts with nearly degenerate d orbitals Fe's Mössbauer splittings were mostly 1.6 to 3 times too large."}, "notes": ["Spin–orbit coupling is left out, which can move the gradients at and beside U and Pu. In our tests it moved some heavy elements' by next to nothing, and Bi's in Bi₂Se₃ by over half.", "The gradients are those of the magnetic state, whose order, uneven filling of the orbitals or slight distortion can give a site a gradient or an asymmetry that the structure's symmetry forbids.", "The remaining notes are on the crystal's structure and ground state.", "A partly filled 5f shell has several states in r²SCAN, and a calculation can end in one that is up to 0.1 eV per atom above the lowest, with another gap and another ranking of the magnetic orders. In our tests, r²SCAN's volumes for metals with moments on uranium, plutonium or americium ran from 6% too small to 15% too large.", "The ground state's moments on uranium and plutonium are the spins alone, without the orbital moments that spin–orbit coupling brings. The real moments on uranium and plutonium, and their order, may be quite different, and in many such metals they vanish.", "r²SCAN can give a metal moments that are too large, or that the real one lacks, and can choose the wrong order."], "caution": "Some of these results are doubtful; see the notes after them.", "values": {"sites": null}, "structure": {"cell": {"a": 7.049, "b": 12.138, "c": 7.003, "beta": 109.18}, "sites": [["U", "2a", 0, 0, 0], ["Pu", "2d", 0, 0.5, 0.5], ["Pu", "4g", 0, 0.3324, 0], ["Pu", "4h", 0, 0.1677, 0.5], ["P", "4i", 0.2466, 0, 0.7537], ["P", "8j", 0.2492, 0.1647, 0.2493]], "relaxed_in": "r²SCAN", "starting_structure": "a calculated one from the Alexandria database"}, "ground_state": {"method": "r²SCAN", "program": "dft", "energy_above_hull_meV_per_atom": 0, "magnetic_order": "ferromagnetic", "kind_of_order_is_decided_in_this_method": false}, "notes_on_the_results": {"notes": ["The gradients are for atoms at rest. Vzz is the tensor's principal value of largest size, in 10²¹ V/m², and η its asymmetry. A site's number counts its element's sites in the structure's order. None is given as a value, since a gradient at P didn't settle.", "At P1, Vzz = −0.43 at 24° to its shortest bond (to U) and η = 0.09. A coarser mesh of k-points changes it by 22%.", "The gradient at P2 didn't settle, since its Vzz of about −0.20 changes by 0.14 on a coarser mesh of k-points.", "By Löwdin's projections, P1's p orbital along the axis of Vzz holds 1.23 electrons, and the two across it 1.23 each on average. These counts move charge from anions to cations, so they compare only between sites with like neighbours, and to about 0.03 electron. In our tests an imbalance of under 0.2 electron followed the gradient poorly.", "Vzz at other sites: U +3.24, Pu1 +20.5, Pu2 +15.3, Pu3 +10.3 (with η = 0.95, so of unsure sign). Vzz at U and Pu is unsure, since the f shell may be partly filled, and this calculation can't be relied on for which of its orbitals are filled.", "At another element's site that isn't called unsure, a coarser mesh of k-points may change the gradient by up to a quarter, or by 0.04 × 10²¹ V/m² where it is small.", "The remaining notes are on the crystal's structure and ground state.", "The magnetic order is undecided, since the states that were compared may fill their orbitals differently.", "An earlier run with moments ended about 15 meV per atom below the ground state that is given, in a state of the electrons that the final runs didn't find again. So the crystal's energy is probably too high by about that, and the differences between its magnetic orders are in doubt.", "DFT can miss strong correlation in the 5f bands of uranium and plutonium, so the real states at the Fermi level may be quite different.", "Spin–orbit coupling takes the ground state's density of states at the Fermi level from 0.56 to 0.97 per eV per atom. So large a change may come from a sharp peak, and is then unreliable."]}, "run_times": {"this_property": ["r²SCAN single point with electric field gradients, with its SCF unconverged, 2 runs (12 atoms, 9×9×9 k-mesh, spin-polarised): 9.0 to 16 min each on 16 vCPUs (Intel Xeon).", "r²SCAN single point with electric field gradients (12 atoms, 9×9×9 k-mesh, spin-polarised): 18 min on 32 vCPUs (AMD EPYC).", "r²SCAN single point with electric field gradients (12 atoms, 288 k-points, spin-polarised): 15 min on 16 vCPUs (Intel Xeon).", "r²SCAN single point (12 atoms, 288 k-points, spin-polarised): 19 min on 16 vCPUs (Intel Xeon).", "Together these used 25 vCPU-hours."]}}